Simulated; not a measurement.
{"formula": "C13H17NO3", "space_group": "P-1", "property": "orbital make-up of the electronic states", "method": {"name": "r²SCAN+rVV10, with Löwdin's projections of the states", "program": "our DFT code", "known_error": "In our tests on 61 crystals, our DFT code and VASP agreed within 0.05 eV on a centre and 1 point on a share nine times in ten, but another choice of orbitals often changes a share by 10 to 60% of itself, and typically moves a centre by 0.1 eV, or by 0.3 for an early metal's d and 0.7 for a metal's p."}, "notes": ["Our DFT code projects the states on free atoms' orbitals, made orthogonal by Löwdin's method, and our own script averages over energy, so counts and shares are approximate.", "A shell's centre is the mean energy of the middle 80% of its filled states, over all its element's atoms, and its marks are the means around their 10% and 90% points. Its count includes its share of the bonds, so a formally empty shell has one too.", "What a shell has below the lowest energy that is counted, as in the 2s bands of N, O and F, is left out, so its count can be short.", "Energies are from the valence-band top, and states are counted down to −12 eV. A shell may have gaps between its marks, so its centre is a mean and needn't be a level. Weight in a distant band can pull a mark far out, and the centre too.", "The shares of the highest filled and the lowest empty state are means over any states that are degenerate with them. Those within 0.3 eV can differ, since a flatter band nearby can outweigh that state.", "The rest of the states lies in shells that aren't named, such as most elements' outer s, or in no orbital, as between the atoms.", "The remaining notes are on the crystal's structure and ground state.", "In a crystal of molecules, the gap in r²SCAN+rVV10 was typically 35 to 45% narrower than by G₀W₀ in our tests."], "structure": {"cell": {"a": 4.714, "b": 10.202, "c": 12.869, "alpha": 68.11, "beta": 87.31, "gamma": 81.72}, "sites": [["C", "2i", 0.0199, 0.007, 0.2031], ["C", "2i", 0.2231, 0.8819, 0.8558], ["C", "2i", 0.2796, 0.3359, 0.5416], ["C", "2i", 0.288, 0.4306, 0.1824], ["C", "2i", 0.3184, 0.869, 0.9604], ["C", "2i", 0.2967, 0.8082, 0.5106], ["C", "2i", 0.3357, 0.3299, 0.0318], ["C", "2i", 0.3578, 0.7874, 0.807], ["C", "2i", 0.3643, 0.25, 0.8684], ["C", "2i", 0.4228, 0.3215, 0.1364], ["C", "2i", 0.4914, 0.2026, 0.5785], ["C", "2i", 0.4372, 0.8171, 0.6108], ["C", "2i", 0.4598, 0.2356, 0.9822], ["H", "2i", 0.022, 0.0432, 0.7077], ["H", "2i", 0.0575, 0.9237, 0.1684], ["H", "2i", 0.0556, 0.5699, 0.4114], ["H", "2i", 0.0492, 0.8056, 0.6867], ["H", "2i", 0.0851, 0.4039, 0.2244], ["H", "2i", 0.1349, 0.2868, 0.8555], ["H", "2i", 0.218, 0.0541, 0.1959], ["H", "2i", 0.1681, 0.4146, 0.987], ["H", "2i", 0.1776, 0.7171, 0.5406], ["H", "2i", 0.1382, 0.9029, 0.4754], ["H", "2i", 0.2197, 0.9442, 0.9973], ["H", "2i", 0.2445, 0.5341, 0.1144], ["H", "2i", 0.3723, 0.1114, 0.6085], ["H", "2i", 0.4256, 0.4406, 0.244], ["H", "2i", 0.4105, 0.149, 0.856], ["H", "2i", 0.3966, 0.7996, 0.3482], ["H", "2i", 0.4742, 0.3281, 0.8022], ["O", "2i", 0.0835, 0.3387, 0.6172], ["O", "2i", 0.2902, 0.4335, 0.4502], ["O", "2i", 0.3108, 0.1633, 0.3897], ["N", "2i", 0.2629, 0.8005, 0.7002]], "relaxed_in": "r²SCAN+rVV10", "starting_structure": "a measured one from the Crystallography Open Database"}, "values": {"filled_shells": {"C 2p": {"electrons_per_atom": 2.7, "centre_eV": -4.79, "lower_mark_eV": -8.4, "upper_mark_eV": -1.4}, "H 1s": {"electrons_per_atom": 0.6, "centre_eV": -5.18, "lower_mark_eV": -9.3, "upper_mark_eV": -2.9}, "O 2p": {"electrons_per_atom": 4.6, "centre_eV": -4.17, "lower_mark_eV": -8.4, "upper_mark_eV": -1.3}, "N 2p": {"electrons_per_atom": 3.7, "centre_eV": -5.56, "lower_mark_eV": -9.8, "upper_mark_eV": -1.0}}, "shares_within_0.3_eV_of_the_valence_band_top_percent": {"C 2p": 73, "N 2p": 13, "O 2p": 6, "H 1s": 6, "the rest": 1}, "shares_within_0.3_eV_of_the_conduction_band_bottom_percent": {"C 2p": 68, "O 2p": 14, "H 1s": 10, "N 2p": 1, "the rest": 8}, "shares_of_the_highest_filled_state_percent": {"C 2p": 82, "N 2p": 7, "H 1s": 6, "O 2p": 4, "the rest": 1}, "shares_of_the_lowest_empty_state_percent": {"C 2p": 62, "O 2p": 17, "H 1s": 11, "the rest": 10}}, "ground_state": {"method": "r²SCAN+rVV10", "program": "our DFT code", "energy_above_hull_meV_per_atom": 108, "magnetic_order": "none"}, "notes_on_the_results": {"notes": ["The remaining notes are on the crystal's structure and ground state.", "Its volume ends 9% smaller and its cell's b ends 6% shorter than in the measured structure from which it began. The calculation leaves out thermal and zero-point expansion."]}, "run_times": {"this_property": ["Our DFT code, r²SCAN+rVV10 single point with density of states (68 atoms, 54 k-points, 360-point k-mesh for the density of states): 3.4 min on 16 vCPUs (Intel Xeon)."]}}